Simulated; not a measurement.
{"formula": "Cu3PtO6", "space_group": "P1", "property": "Bader charges", "method": {"name": "r²SCAN+U (U = 3 eV on Cu), with Bader's analysis of the density", "program": "our DFT code", "known_error": "In our tests on over 100 crystals, our DFT code's and VASP's mean charges of an element differed by 0.01 e in the median, and by about 0.3 e at most, in perchlorates, where our DFT code's match a calculation with all the electrons."}, "notes": ["Sites are numbered by element in the order of the structure's list, and are given only where an element's atoms differ by 0.05 e or more.", "A Bader charge is not an oxidation state: in a salt it's usually smaller, and in an alloy it also counts how the atoms share the space.", "Our own script averages the atoms' charges, and gives any maximum of the density on a bond between two like atoms of a non-metal or metalloid to those atoms.", "Electrons between the atoms, as in an electride, count as an atom's unless the density has a maximum there.", "The values leave out spin–orbit coupling.", "The remaining notes are on the crystal's structure and ground state.", "r²SCAN+U can choose the wrong magnetic order, or give one to a crystal that really has none.", "With a U, an order of the d orbitals can distort a crystal far more than it really does."], "caution": "The crystal's structure or ground state is in some doubt; see the notes after the results.", "values": {"mean_charges_e": {"Cu": 1.33, "Pt": 1.74, "O": -0.95}, "charges_of_unlike_sites_e": {"Cu1": 1.3, "Cu2": 1.39, "Cu3": 1.28}, "mean_basin_volumes_Å3": {"Cu": 8.4, "Pt": 11.9, "O": 10.7}}, "structure": {"cell": {"a": 4.984, "b": 5.082, "c": 5.289, "alpha": 62.71, "beta": 89.05, "gamma": 61.84}, "sites": [["Cu", "1a", 0, 0, 0], ["Cu", "1a", 0.2034, 0.591, 0.6034], ["Cu", "1a", 0.724, 0.5553, 0.1443], ["Pt", "1a", 0.5172, 0.9666, 0.5387], ["O", "1a", 0.1286, 0.0646, 0.3224], ["O", "1a", 0.2856, 0.1154, 0.8015], ["O", "1a", 0.4279, 0.4491, 0.3285], ["O", "1a", 0.591, 0.4959, 0.8108], ["O", "1a", 0.8067, 0.7837, 0.3171], ["O", "1a", 0.9111, 0.7759, 0.8218]], "relaxed_in": "r²SCAN+U (U = 3 eV on Cu)", "starting_structure": "a calculated one from the Alexandria database"}, "ground_state": {"method": "r²SCAN+U", "program": "our DFT code", "energy_above_hull_meV_per_atom": 102, "magnetic_order": "antiferromagnetic", "kind_of_order_is_decided_in_this_method": false}, "notes_on_the_results": {"notes": ["The remaining notes are on the crystal's structure and ground state.", "The crystal's relaxation began in space group R3 with 10 atoms in the primitive cell, and didn't keep that symmetry.", "The magnetic order is undecided, since the lowest states are too close to rank with confidence.", "Against the structure on which the magnetic orders were first compared, the lowest one's relaxation strains the crystal by up to 4.9% and shifts atoms by up to 0.11 Å.", "The crystal comes out as a metal with its U, which suits insulators: a U favours moments, and an order of charges or orbitals that would open a gap can be missed.", "Spin–orbit coupling takes the ground state's density of states at the Fermi level from 0.15 to 0.22 per eV per atom."]}, "run_times": {"this_property": ["Our DFT code, r²SCAN+U single point with Bader charges (20 atoms, 500 k-points, spin-polarised): 4.8 min on 16 vCPUs (AMD EPYC)."]}}